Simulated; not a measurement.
{"formula": "Cs2AgCo3F12", "space_group": "C2/m", "property": "magnetic ground state among collinear orders", "method": {"name": "r²SCAN+U (U = 2.3 eV on Co)", "program": "dft", "known_error": "On oxides and halides with a U in our tests, it told rightly whether a magnet has a net moment or is an antiferromagnet in 158 of 184, missed measured ordered moments by 0.3 μB on average, and gave an order to 10 of 11 that really have none. Its competing phases and elements may have used any of our builds. Put on one zero, their energies agreed within 0.13 meV per atom in nine of ten, but about one magnetic run in fifty ended in another state."}, "notes": ["The moments are spins alone, and a site's is that within a sphere whose radius is about 0.4 of its atom's shortest bond.", "A label such as Co2 counts that element's sites, in the structure's order.", "In our tests on five chlorides and bromides, the gap in r²SCAN with a U was up to 1.5 eV too narrow. We have tested no fluoride, whose gap may be several eV too narrow.", "With a U, an order of the d orbitals can distort a crystal far more than it really does."], "caution": "Some of these results are doubtful; see the notes after them.", "structure": {"cell": {"a": 12.61, "b": 7.408, "c": 7.51, "beta": 125.08}, "sites": [["Cs", "4i", 0.3952, 0, 0.6333], ["Ag", "2a", 0, 0, 0], ["Co", "2c", 0, 0, 0.5], ["Co", "4e", 0.25, 0.25, 0], ["F", "4i", 0.0879, 0, 0.3697], ["F", "4i", 0.2758, 0, 0.1053], ["F", "8j", 0.1157, 0.1915, 0.694], ["F", "8j", 0.1239, 0.2755, 0.0478]], "relaxed_in": "r²SCAN+U (U = 2.3 eV on Co)", "starting_structure": "a calculated one from the Alexandria database"}, "values": {"magnetic_order": "ferrimagnetic", "kind_of_order_is_decided_in_this_method": false, "net_moment_μB_per_formula_unit": 4.0, "magnetisation_T": 0.16, "site_moments_μB": {"Co2": 3.08, "Co1": -3.07, "F2": 0.13, "F1": -0.15, "F4": 0.17}, "list_of_orders": [{"order": "spins opposed in 2/3 of the Co–Co pairs at 3.73 Å, 1/3 at 6.35 Å and 2/3 at 6.47 Å", "energy_meV_per_magnetic_atom": -36}, {"order": "the ground state's order (spins opposed in 2/3 of the Co–Co pairs at 3.73 Å, 2/3 at 6.35 Å and 2/3 at 6.47 Å)", "energy_meV_per_magnetic_atom": -36}, {"order": "spins opposed in 2/3 of the Co–Co pairs at 3.73 Å, 2/3 at 6.35 Å and 1/3 at 6.47 Å", "energy_meV_per_magnetic_atom": -35}, {"order": "spins opposed in 2/3 of the Co–Co pairs at 3.73 Å, 1/3 at 6.35 Å and 1/3 at 6.47 Å", "energy_meV_per_magnetic_atom": -35}, {"order": "parallel spins", "energy_meV_per_magnetic_atom": 0}]}, "ground_state": {"method": "r²SCAN+U", "program": "dft", "energy_above_hull_meV_per_atom": 0}, "notes_on_the_results": {"notes": ["By their coarse meshes of k-points, the list's energies can be several meV off.", "The crystal's relaxation began in space group R-3m with 18 atoms in the primitive cell, and didn't keep that symmetry.", "The magnetic order is undecided, since the lowest states are too close to rank with confidence. One of them has opposed spins and no net moment, and the values are for another. Spins are parallel out to 3.70 Å, and opposed in all of the Co1–Co2 pairs at 3.72 Å. The pairs that F bridges at over 140° are Co–F–Co at 3.70 Å (141°), all parallel; and Co–F–Co at 3.72 Å (144°), all opposed.", "No state is clearly lower than this one, of those found from eight collinear starts. The list's distances and energies, per Co, are from rougher runs with fewer k-points, on the structure to which parallel spins first relaxed. With the two compared states relaxed and with the full k-points, this state lies 38 meV per Co below parallel spins. The order that is lowest in the list has no final run to set against this one, so the pattern of the opposed spins is in doubt. The gap depends on the order: in r²SCAN+U and on the same k-points, another state, with opposed spins and no net moment, has a gap that is 0.15 eV wider. The list leaves out further states, from −18.7 up.", "Parallel spins gain 8.1 meV per Co by a distortion that changes the crystal's symmetry, to which an opposed order led, and the comparison allows for that.", "The electrons with a U may settle in several states, and this is the lowest that a search found in this cell. The orbitals with a U have less symmetry than the starting structure, and the atoms were free to follow."]}}